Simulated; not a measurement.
{"formula": "Cs2KCr2Br7", "space_group": "I4/mmm", "property": "Bader charges", "method": {"name": "r²SCAN+U+rVV10 (U = 1 eV on Cr), with Bader's analysis of the density", "program": "our DFT code", "known_error": "In our tests on over 100 crystals, our DFT code's and VASP's mean charges of an element differed by 0.01 e in the median, and by about 0.3 e at most, in perchlorates, where our DFT code's match a calculation with all the electrons."}, "notes": ["Sites are numbered by element in the order of the structure's list, and are given only where an element's atoms differ by 0.05 e or more.", "A Bader charge is not an oxidation state: in a salt it's usually smaller, and in an alloy it also counts how the atoms share the space.", "Our own script averages the atoms' charges, and gives any maximum of the density on a bond between two like atoms of a non-metal or metalloid to those atoms.", "Electrons between the atoms, as in an electride, count as an atom's unless the density has a maximum there.", "The remaining notes are on the crystal's structure and ground state.", "r²SCAN+U+rVV10 can choose the wrong magnetic order, or give one to a crystal that really has none."], "caution": "The crystal's structure or ground state is in some doubt; see the notes after the results.", "values": {"mean_charges_e": {"Cs": 0.84, "K": 0.88, "Cr": 1.26, "Br": -0.73}, "charges_of_unlike_sites_e": {"Br1": -0.7, "Br2": -0.76, "Br3": -0.72}, "mean_basin_volumes_Å3": {"Cs": 38.0, "K": 23.0, "Cr": 12.0, "Br": 36.5}}, "structure": {"cell": {"a": 5.274, "c": 27.753}, "sites": [["Cs", "4e", 0, 0, 0.181], ["K", "2a", 0, 0, 0], ["Cr", "4e", 0, 0, 0.4056], ["Br", "2b", 0, 0, 0.5], ["Br", "4e", 0, 0, 0.3107], ["Br", "8g", 0, 0.5, 0.09]], "relaxed_in": "r²SCAN+U+rVV10 (U = 1 eV on Cr)", "starting_structure": "a calculated one from the Alexandria database"}, "ground_state": {"method": "r²SCAN+U+rVV10", "program": "our DFT code", "energy_above_hull_meV_per_atom": 43, "magnetic_order": "ferromagnetic", "kind_of_order_is_decided_in_this_method": false}, "notes_on_the_results": {"notes": ["The remaining notes are on the crystal's structure and ground state.", "The magnetic order is undecided, since the lowest states are too close to rank with confidence.", "The Cr ions lie on a symmetry axis and, by a rough count from the net moment, may have their d level partly filled, and no run started from a Jahn–Teller distortion that alternates from ion to ion. So r²SCAN+U+rVV10 could have missed a gap that needs such a distortion, or an order of the orbitals or charges.", "The crystal comes out as a metal with its U, which suits insulators: a U favours moments, and an order of charges or orbitals that would open a gap can be missed."]}, "run_times": {"this_property": ["Our DFT code, r²SCAN+U+rVV10 single point with Bader charges (12 atoms, 256 k-points, spin-polarised): 44 s on 16 vCPUs (Intel Xeon)."]}}